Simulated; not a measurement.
{"formula": "Sc6Co2Ga", "space_group": "Immm", "property": "Bader charges", "method": {"name": "r²SCAN, with Bader's analysis of the density", "program": "our DFT code", "known_error": "In our tests on over 100 crystals, our DFT code's and VASP's mean charges of an element differed by 0.01 e in the median, and by about 0.3 e at most, in perchlorates, where our DFT code's match a calculation with all the electrons."}, "notes": ["Sites are numbered by element in the order of the structure's list, and are given only where an element's atoms differ by 0.05 e or more.", "A Bader charge is not an oxidation state: in a salt it's usually smaller, and in an alloy it also counts how the atoms share the space.", "Our own script averages the atoms' charges, and gives any maximum of the density on a bond between two like atoms of a non-metal or metalloid to those atoms.", "Electrons between the atoms, as in an electride, count as an atom's unless the density has a maximum there.", "The remaining notes are on the crystal's structure and ground state.", "r²SCAN puts the magnetic metals Cr, Fe and Co too low in energy beside many of their compounds, so one that has been made can seem unstable, most of all where that element is among its competing phases."], "caution": "The crystal's structure or ground state is in some doubt; see the notes after the results.", "values": {"mean_charges_e": {"Sc": 1.17, "Co": -2.33, "Ga": -2.38}, "charges_of_unlike_sites_e": {"Sc1": 1.01, "Sc2": 1.24, "Sc3": 1.27, "Co1": -2.37, "Co2": -2.29, "Ga1": -2.6, "Ga2": -2.15}, "mean_basin_volumes_Å3": {"Sc": 14.5, "Co": 26.2, "Ga": 34.7}}, "structure": {"cell": {"a": 8.657, "b": 8.816, "c": 9.122}, "sites": [["Sc", "8l", 0, 0.2988, 0.2396], ["Sc", "8m", 0.1936, 0, 0.1745], ["Sc", "8n", 0.2795, 0.3166, 0], ["Co", "4g", 0, 0.1566, 0], ["Co", "4i", 0, 0, 0.3801], ["Ga", "2b", 0, 0.5, 0.5], ["Ga", "2d", 0.5, 0, 0.5]], "relaxed_in": "r²SCAN", "starting_structure": "a calculated one from the Alexandria database"}, "ground_state": {"method": "r²SCAN", "program": "our DFT code", "energy_above_hull_meV_per_atom": 28, "magnetic_order": "antiferromagnetic", "kind_of_order_is_decided_in_this_method": false}, "notes_on_the_results": {"notes": ["The remaining notes are on the crystal's structure and ground state.", "The magnetic order is undecided, since the lowest states are too close to rank with confidence. DFT often gives a metal weak moments that the real one lacks, so this one's may not be real."]}, "run_times": {"this_property": ["Our DFT code, r²SCAN single point with Bader charges (36 atoms, 128 k-points, spin-polarised): 28 min on 32 vCPUs (AMD EPYC)."]}}